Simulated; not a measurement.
{"formula": "BaS3", "space_group": "P2_12_12", "property": "point defect", "of": {"defect": "S vacancy", "site": ["S", "4c", 0.1861, 0.2092, 0.5925]}, "method": {"name": "r²SCAN+rVV10 supercell at one k-point, searched from several starting structures in PBEsol, corrected for its size, and set against HSE06's band edges", "program": "VASP 6.6.1, with our DFT code for the band edges and the permittivity, and pydefect 0.10.1 for the correction", "known_error": "Seven anion vacancies' levels were 0.6 eV from measured ones on average; formation energies were 0.5 eV off for Schottky and Frenkel pairs, nearly all in halides, and a like calculation of neutral oxygen vacancies was 0.8 eV off."}, "notes": ["Charges from +2 to −2 were calculated, in a supercell of 48 atoms whose images lie 9.8 Å apart. There, at one mean-value k-point, away from Γ, VASP relaxed 17 defect structures with PBEsol, and then, with r²SCAN+rVV10, the best at each charge that the defect held. A relaxation stops, often at its first step in the second functional, once it is predicted to gain under 4 meV more in the first or 8 meV in the second, and that gain is counted. One that runs out of steps may have up to 50 meV left. The size correction (after Kumagai and Oba) uses a static permittivity of 9.4 to 13.2 by axis. Of three sites it is on the one that is lowest at a charge of 0, by 0.00 and 0.01 eV in PBEsol. Its other charges were started only there, and on another site its levels may differ.", "The remaining notes are on the crystal's structure and ground state.", "A real form can lie above another if it is made at high pressure or temperature. DFT can also misrank two forms, as r²SCAN puts rutile above anatase, and hcp Co above bcc.", "The gap in r²SCAN+rVV10 is typically 20 to 30% too narrow, by our tests."], "caution": "Some of these results are doubtful; see the notes after them.", "values": {"host_band_gap_eV": 1.99, "stable_charges": [0, -2], "transition_levels": [{"charges": "0/-2", "above_valence_band_eV": 1.52, "below_conduction_band_eV": 0.46}], "formation_energy_with_fermi_level_at_valence_band_top_eV": {"+2": 0.8, "0": 0.66, "-1": 2.51, "-2": 3.71}, "formation_energy_with_fermi_level_in_mid_gap_eV": 0.66, "growth_for_these_energies": {"favours_the_defect": "most", "chemical_potentials_from_elements_at_0_K_eV": {"S": 0.0}, "in_equilibrium_with": ["the phases into which the crystal would decompose, in its place", "elemental S"]}, "capture_of_a_carrier": {"charge_before": -2, "captures": "hole", "zero_phonon_line_eV": 1.2, "relaxation_energy_eV": 0.46, "mean_phonon_energy_meV": 25, "huang_rhys_factor": null, "classical_barrier_to_nonradiative_capture_eV": 0.29, "emission_peak_if_radiative_eV": 0.73, "emission_width_at_300_K_eV": 0.38}}, "structure": {"cell": {"a": 8.424, "b": 9.987, "c": 5.043}, "sites": [["Ba", "2a", 0, 0, 0.0142], ["Ba", "2b", 0, 0.5, 0.9727], ["S", "4c", 0.1861, 0.2092, 0.5925], ["S", "4c", 0.2447, 0.0076, 0.5308], ["S", "4c", 0.2499, 0.2491, 0.9857]], "relaxed_in": "r²SCAN+rVV10", "starting_structure": "a calculated one from the Materials Project"}, "ground_state": {"method": "r²SCAN+rVV10", "program": "our DFT code", "energy_above_hull_meV_per_atom": 59, "magnetic_order": "none"}, "notes_on_the_results": {"notes": ["The perfect crystal gains by a distortion that a defect or a carrier set off in another calculation, so it is probably unstable at 0 K, and these numbers are for the undistorted form.", "Aligned by the mean electrostatic potential, HSE06's valence-band top lies 0.42 eV below r²SCAN+rVV10's, and its conduction-band bottom 0.32 eV above r²SCAN+rVV10's, whose gap is 1.25 eV with the supercell's settings. Unless it is said below, a deep level stays put while those edges move, so its depth changes by that edge's shift.", "The level (0/−2) takes more than one electron at once (negative U), and there the charge −1 lies 0.32 eV higher. No positive state was found to be stable in the gap (though the crossing (+2/0) lies only 0.07 eV inside the valence band).", "At a charge of 0, its 2 nearest S (at first 2.09 Å away) move about 0.6 Å inwards, and two S have formed a bond of 2.11 Å. At a charge of −2, its 2 nearest S (at first 2.09 Å away) move about 0.1 Å outwards.", "At a charge of +2 it or the atoms near it can rearrange, but the best such structure that was found misses being stable by 0.14 eV where it comes nearest: its 2 nearest S (at first 2.09 Å away) move by 0.5 to 0.7 Å inwards, and two S have formed a bond of 2.11 Å.", "These energies put the crystal 6 meV per atom above its competing phases of other formulas, which is within the functional's error, so it is taken as level with them, which narrows the chemical potentials' range or fixes them.", "At a charge of −2 the defect can capture a hole from the valence-band top, which frees 1.20 eV. The atoms then move, by 11.0 amu^½ Å in mass-weighted distance, and give 0.46 eV to phonons, so the emission peaks at 0.73 eV. Of that relaxation, 0.26 eV is the correction for the cell's size, mostly for the ions' polarisation beyond it. The motion and its forces are only those within the cell. By the forces that set off that motion, the phonons' mean energy is 25 meV, and so the Huang–Rhys factor is 18. That makes the band 0.26 eV wide at half its height in the cold, and 0.38 eV at 300 K. The two states' parabolas cross 0.29 eV up, which is the classical barrier to capture without light. Any error in HSE06's gap passes into these energies. This capture is at the level (−1/−2), 1.20 eV above the valence-band top and 0.79 eV below the conduction-band bottom. That isn't among the levels above, since the state at a charge of −1 misses being stable by 0.32 eV where it comes nearest. In that state, with one unpaired electron and 82% of the atoms' spin on three S, its 2 nearest S (at first 2.09 Å away) move about 0.6 Å inwards, and two S have formed a bond of 2.12 Å. Stiff modes rule the phonons' mean energy, and far softer ones the atoms' motion, so that Huang–Rhys factor can't be trusted. In our tests in GaN, this method's emission peaks were 0.15 to 0.9 eV too low.", "At a charge of −2 at least one starting structure didn't settle, or rearranged the whole cell, and is left out.", "With the Fermi level less than 0.13 eV below the conduction-band bottom its energy is below zero, so it would form until it had pushed the Fermi level back.", "The remaining notes are on the crystal's structure and ground state.", "The crystal lies 59 meV per atom above another structure of this formula, one from the Materials Project in space group P-42_1m."]}, "run_times": {"this_property": ["Our DFT code, r²SCAN single point, 2 runs (16 atoms): 26 s (24 k-points) and 27 s (96 k-points) on 4 vCPUs (Intel Xeon).", "Our DFT code, r²SCAN single point with band energies (16 atoms, 24 k-points, bands at 54 k-points): 11 s on 16 vCPUs (AMD EPYC).", "Our DFT code, r²SCAN single point with band energies, 2 runs (16 atoms, 24 k-points): 19 s (bands at 22 k-points) and 20 s (bands at 21 k-points) on 4 vCPUs (AMD EPYC).", "Our DFT code, HSE06 single point with band energies (16 atoms, 32 k-points, bands at 3 k-points): 2.0 min on 32 vCPUs (AMD EPYC).", "Our DFT code, r²SCAN single point with band energies (16 atoms, 54 k-points, bands at 4 k-points): 17 s on 4 vCPUs (AMD EPYC).", "Our DFT code, r²SCAN DFPT Γ-point phonons, permittivity and Born charges with their ground state (16 atoms, 48 k-points, further k-points of its own for the field's response): 83 s on 16 vCPUs (AMD EPYC).", "pydefect, finite-size charge corrections, 17 runs: 2 to 3 s each on 4 vCPUs (AMD EPYC), summing to 49 s.", "Its runs, timed or not, include those on the perfect crystal, and any on an element, but not those behind its hull of competing phases."]}}